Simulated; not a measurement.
{"formula": "HgCd3Te4", "space_group": "P-43m", "property": "surface energy and band edges", "of": {"face": "(1 0 0)", "terminations": ["Hg (out of HgCd), with 2 Te at 1.63 Å beneath it as cut", "Cd (out of HgCd), with 2 Te at 1.63 Å beneath it as cut"]}, "method": {"name": "r²SCAN+rVV10 on a slab, with HSE06 for the band edges that are marked so", "program": "dft", "known_error": "In our tests on ten faces, ionisation energies were on average 0.4 eV off in HSE06 and 0.8 in r²SCAN, and up to 1.1 and 1.7 too low (MgO), and seven faces' affinities 0.3 and 0.4 eV off on average, and up to 0.9 and 1.2; the surface energy is untested."}, "notes": ["The cut shares one plane's atoms unevenly between the two sides, and a face that ends in a whole plane can have very different values.", "The cut breaks 4.7 Cd–Te (2.82 Å) and 4.7 Hg–Te (2.83 Å) bonds per nm², for the two new faces together.", "The slab's two sides differ, so its energy and stress are their means, and any pair of numbers is in the order of the terminations.", "The slab is bare and stoichiometric. A learned potential (PET-OMat) chose its cut and starting positions, from which r²SCAN+rVV10 relaxed it, with its middle held. A reconstruction may have been missed.", "The remaining notes are on the crystal's structure and ground state.", "The ground state's two gaps alone don't show whether spin–orbit coupling has inverted the bands.", "Without spin–orbit coupling, a narrow gap in r²SCAN+rVV10 of a compound of Sb, Te, Hg or Tl can be too wide as well as too narrow.", "With spin–orbit coupling a gap in r²SCAN+rVV10 is usually too narrow, unless the bands are inverted, so it needn't be nearer the real one than the gap without."], "caution": "Some of these results are doubtful; see the notes after them.", "values": {"mean_surface_energy_J_per_m2": 0.34, "ionisation_energy_eV": [5.23, 5.22], "electron_affinity_eV": [4.52, 4.51], "ionisation_energy_hse06_eV": [5.43, 5.43], "electron_affinity_hse06_eV": [4.31, 4.31], "mean_tensile_surface_stress_averaged_over_directions_N_per_m": 0.2, "outer_atoms_move_out_from_slab_middle_A": [{"Hg": -1.41}, {"Cd": -1.5}]}, "structure": {"cell": {"a": 6.519}, "sites": [["Hg", "1a", 0, 0, 0], ["Cd", "3c", 0, 0.5, 0.5], ["Te", "4e", 0.2506, 0.2506, 0.2506]], "relaxed_in": "r²SCAN+rVV10", "starting_structure": "an ordered model of a disordered alloy, made by putting other elements into a structure from the Materials Project or the Crystallography Open Database and relaxing it with the learned potential PET-OMat", "slab": {"atoms": 24, "thickness_A": 19.6, "surface_cell": {"a": 6.52, "b": 6.52, "gamma": 90.0}}}, "ground_state": {"method": "r²SCAN+rVV10", "program": "dft", "energy_above_hull_meV_per_atom": 4, "magnetic_order": "none"}, "notes_on_the_results": {"notes": ["Relaxing moves Cd atoms by up to 1.5 Å, so the values are of a face that has rearranged, and may no longer end as it was cut.", "The values leave out spin–orbit coupling, which takes the crystal's gap from 0.71 to 0.45 eV, and can move both band edges. If it inverts the bands, the real face may have states that cross the gap."]}, "run_times": {"this_property": ["The learned potential PET-OMat, first guess at the structure, which DFT may not use (8 atoms): 8 s on 4 vCPUs (Intel Xeon).", "The learned potential PET-OMat, screening and relaxations of candidate slabs, 3 runs (at most 128 atoms): from 33 s (1 face) to 2.5 min (9 faces) on 16 vCPUs (Intel Xeon), summing to 3.9 min.", "r²SCAN+rVV10 single point, 11 runs (cell with vacuum): from 20 s (24 atoms, 25 k-points) to 4.3 min (48 atoms, 36 k-points) on 16 vCPUs (AMD EPYC), summing to 12 min.", "r²SCAN+rVV10 single point, 7 runs: from 12 s (8 atoms, 150 k-points) to 89 s (8 atoms, 828 k-points) on 4 vCPUs (AMD EPYC), summing to 3.7 min.", "r²SCAN+rVV10 relaxation in a fixed cell, 6 runs (cell with vacuum): from 15 s (16 atoms, 16 k-points, 5 steps) to 2.2 min (48 atoms, 8 k-points, 6 steps) on 16 vCPUs (AMD EPYC), summing to 6.6 min.", "r²SCAN+rVV10 single point with band energies, 3 runs (cell with vacuum): from 32 s (24 atoms, 25 k-points, bands at 13 k-points) to 2.9 min (48 atoms, 10 k-points, bands at 17 k-points) on 16 vCPUs (AMD EPYC), summing to 5.2 min.", "r²SCAN+rVV10 single point with band energies, 2 runs (8 atoms, bands at 1 k-point): 7 s (54 k-points) and 9 s (5×5×5 k-mesh) on 4 vCPUs (AMD EPYC).", "HSE06 single point (8 atoms, 54 k-points): 13 s on 16 vCPUs (AMD EPYC).", "HSE06 single point, 3 runs (cell with vacuum): from 5.1 min (16 atoms, 9 k-points) to 49 min (32 atoms, 6 k-points) on 16 vCPUs (AMD EPYC), summing to 64 min.", "Together these used 25 vCPU-hours.", "These runs were for 4 cuts of its faces together."]}}